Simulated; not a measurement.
{"formula": "Ca3Ru2O7", "space_group": "Cmc2_1", "property": "band gap", "method": {"name": "HSE06, without phonons or spin–orbit coupling", "program": "dft", "known_error": "In our one test on a magnet of a 4d or 5d metal HSE06's gap was about 2 eV wider than the measured one, and in 44 magnetic insulators of 3d metals it missed by 0.7 eV on average."}, "notes": ["The least direct gap is taken within one spin.", "HSE06's band edges were sought on its k-mesh, at points where the ground state's bands lie at or near their edges, and where its own levels pointed to a narrower gap. So a place that symmetry doesn't fix is usually taken from those bands, and is only rough.", "Coordinates of k are in the reciprocal axes of the conventional cell.", "The remaining notes are on the crystal's structure and ground state.", "Without a U, r²SCAN can turn an insulating oxide or halide with moments into a metal.", "r²SCAN can give a metal moments that are too large, or that the real one lacks, and can choose the wrong order."], "caution": "Some of these results are doubtful; see the notes after them.", "structure": {"cell": {"a": 19.456, "b": 5.373, "c": 5.548}, "sites": [["Ca", "4a", 0, 0.2339, 0], ["Ca", "8b", 0.1883, 0.2431, 0.1151], ["Ru", "8b", 0.0988, 0.2525, 0.5595], ["O", "4a", 0, 0.3379, 0.5803], ["O", "8b", 0.0806, 0.052, 0.26], ["O", "8b", 0.1169, 0.4503, 0.8541], ["O", "8b", 0.1986, 0.1795, 0.5381]], "relaxed_in": "r²SCAN", "starting_structure": "a calculated one from the Materials Project"}, "values": {"band_gap_eV": 0.52, "gap_type": "indirect", "valence_top_at": "near k = (0.67, 0, 0.4)", "conduction_bottom_at": "Γ", "least_direct_gap_eV": 0.69, "least_direct_gap_at": "near k = (0, 0, 0.1)"}, "ground_state": {"method": "r²SCAN", "program": "dft", "energy_above_hull_meV_per_atom": 7, "band_gap_eV": 0.0, "magnetic_order": "ferromagnetic", "kind_of_order_is_decided_in_this_method": false}, "notes_on_the_results": {"notes": ["Both edges belong to the minority spin.", "HSE06 can hold up moments and open a false gap in a compound of a 4d or 5d metal that is really a metal, as many ruthenates and molybdates are.", "The structure was relaxed as a metal's, since r²SCAN leaves it no gap.", "The remaining notes are on the crystal's structure and ground state.", "Learned potentials relaxed some other structures of this formula and put them higher, and DFT didn't calculate them, so one may still be lower.", "The magnetic order is undecided, since the lowest states are too close to rank with confidence.", "The ground state leaves out spin–orbit coupling, which is strong on Ru, and can change or remove the moments, and with them the order and any gap."]}, "run_times": {"this_property": ["HSE06 single point with band energies, 3 runs (24 atoms, 75 k-points, spin-polarised): from 33 min (bands at 5 k-points) to 47 min (bands at 10 k-points) on 16 vCPUs (AMD EPYC), summing to 1.9 h.", "HSE06 single point with band energies (24 atoms, 75 k-points, bands at 10 k-points, spin-polarised): 7.4 min on 32 vCPUs (AMD EPYC).", "PBEsol+U single point, 6 runs (24 atoms, 15 k-points, spin-polarised): 23 to 47 s each on 4 vCPUs, summing to 3.5 min.", "PBEsol+U search for the lowest filling of the orbitals (24 atoms, 15 k-points, spin-polarised, light settings): 6.9 min on 4 vCPUs (AMD EPYC).", "Together these used 35 vCPU-hours."]}}